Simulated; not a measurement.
{"material": "amorphous SiO₂/largely crystalline HfO₂ with an oxide layer of 50% Dy and 50% Ge", "family": "dipole layers between amorphous silica and largely crystalline hafnia", "design": {"dopant": "Ge", "codopant": "Dy", "share": 50}, "added_cations_1e14_per_cm2": {"Dy": 3.63, "Ge": 3.63}, "method": "Learned potentials made this structure. NEP89 quenched the two films, and PET-MAD relaxed them, and then, with every mass set to 25 u, melted the middle of the stack at 5000 K, held it at 3200 K for 4.5 ps, cooled it to 1400 K in 9 ps and then to 100 K, and relaxed it. r²SCAN in our DFT code at 500 eV (PAW, Γ point, dipole correction) then relaxed it for up to 12 steps, towards 0.12 eV/Å. Atoms tagged 0 stayed where the potentials put them, and those tagged 2 moved as one body. The undoped stacks' and crystalline oxides' values were calculated beforehand in our DFT code, with the same PAW files. A threshold shift is the vacuum step of a blank, which is the same stack with a layer of HfO₂, less this stack's. The learned potential is poor for open 4f shells, so it melted Y in place of Dy, and only the DFT relaxation tells the two apart. There Dy is trivalent, with its 4f electrons held in the core, so their levels are left out of the gap.", "check_against_measurements": "This method missed its check: for six elements, differences between mean shifts were 0.32 V off, where 0.25 was allowed and predicting no change gives 0.44. That supports a large change's direction, and not its size. The other quantities are unchecked. Measured with Dy alone, in other stacks: about −0.25 V from a 1 nm cap, of which an unknown share reached the interface (Van Elshocht et al., Journal of Vacuum Science and Technology B 27, 209, 2009). No measured shift was compared for Ge.", "limits": "There is no silicon channel, gate metal or fixed charge, and the layer was put at the interface by hand. The potentials have no explicit long-range electrostatics. PET-MAD's energies favour large dipoles more than r²SCAN's do, so it probably exaggerates differences between layers. The slab's free faces can set its gap. The melt's height is fixed by an assumed volume for each oxide, which the added thickness mostly repeats.", "note": "This is one small glass. Its step scatters from glass to glass by 0.6 to 1.2 V, depending on the layer, so only the mean of many is a prediction. A state's shares are as our DFT code divides it among the atoms, and another division would give other shares.", "caution": "Some of these results are doubtful; see the notes after them.", "zero_of_the_shifts": "The blank only adds HfO₂ to HfO₂, which should shift nothing, yet its vacuum step lies 0.26 ± 0.05 V from that of the stack with no layer, for an unknown cause. So the zero of these shifts is unsure by about that much, and those from the blank were mostly more negative than the measured ones. This layer's mean shift is negative from the blank and positive from the stack with no layer, so the calculation doesn't show which way it moves a threshold.", "threshold_shift_of_all_cells_V": {"mean": -0.188, "standard_error": 0.068, "cells": 127, "mean_from_the_stack_with_no_layer": 0.074}, "r2SCAN": {"vacuum_step_hafnia_less_silica_eV": -1.542, "slab_gap_eV": 4.092, "highest_filled_state_shares": {"Si": 0.0, "O": 0.95, "Hf": 0.04, "Ge": 0.0, "Dy": 0.0}, "lowest_empty_state_shares": {"Si": 0.01, "O": 0.57, "Hf": 0.23, "Ge": 0.15, "Dy": 0.05}, "threshold_shift_V": -0.074, "largest_force_left_eV_per_angstrom": 0.107, "dopants": {"Dy": {"effective_coordination_number": 5.16, "oxygen_bond_angstrom": 2.27, "share_of_its_oxygens_on_Si": 0.39, "share_of_its_oxygens_on_Hf": 0.61}, "Ge": {"effective_coordination_number": 3.95, "oxygen_bond_angstrom": 1.753, "share_of_its_oxygens_on_Si": 0.07, "share_of_its_oxygens_on_Hf": 0.71}}, "Si_O_Si_bridges": 44, "oxygens_on_one_Si": 8, "O_O_bonds": 0}, "structure_from_the_learned_potentials": {"cell_angstrom": [10.5, 10.5, 29.0], "elements": "Si O Si O O O O O O Si O O O O Si Si O Si O Si O O O O Si O Si Si O O Si O O Si Si Si O O O Si O Si O O O Si Si Si Si O O O O O O O O O O O Si Si O O Si O O Si O O O O Hf O O O O O O O O O O O Hf Hf Hf O Hf O O O O O Hf Hf O O Hf O Hf O O O Hf O O O O Hf Hf O O Hf O O O O Hf Hf O O Hf Hf O O Hf O O Hf O O O Hf Hf O O O Hf O Hf O Hf O O Ge O O Ge O Ge O O O Dy O O Ge O Dy O O Dy O Dy O", "tags": "1110101011001010111000011000011000001001101011011110011011100010000111001111212221121112122211122121222212112221222121112112111221111221122122221111111111111111111111", "positions_angstrom": [[4.824, 0.039, 12.797], [9.989, 1.238, 9.988], [3.309, 8.294, 11.695], [9.895, 1.526, 6.114], [2.794, 5.498, 17.88], [2.95, 8.216, 5.392], [4.332, 7.107, 12.218], [3.954, 6.67, 8.816], [9.668, 3.746, 10.729], [8.881, 2.334, 10.549], [7.539, 0.433, 5.345], [5.524, 9.154, 5.316], [1.8, 7.66, 11.699], [8.316, 4.594, 7.757], [6.775, 9.122, 10.796], [4.426, 3.384, 8.639], [7.97, 0.716, 15.857], [7.262, 4.28, 8.969], [1.725, 2.457, 10.503], [0.412, 2.685, 6.657], [1.203, 8.597, 7.303], [1.874, 0.763, 8.281], [1.94, 2.366, 6.24], [7.263, 5.427, 10.063], [9.774, 4.867, 11.894], [10.326, 4.081, 6.092], [7.068, 9.426, 5.787], [8.041, 10.284, 8.386], [0.317, 2.795, 8.286], [5.924, 8.208, 9.707], [1.459, 2.999, 12.037], [9.375, 7.399, 7.337], [2.1, 6.208, 6.886], [9.219, 7.242, 5.72], [4.06, 9.236, 6.046], [2.875, 1.327, 7.091], [0.652, 4.32, 12.591], [3.12, 4.274, 8.311], [8.546, 5.795, 5.394], [9.656, 1.422, 13.21], [5.795, 10.09, 11.609], [1.636, 7.568, 6.113], [7.537, 8.134, 11.76], [5.764, 4.244, 8.286], [7.567, 2.83, 9.747], [4.45, 3.088, 11.891], [8.265, 1.59, 6.222], [4.452, 8.184, 9.027], [0.804, 7.058, 10.55], [4.518, 3.097, 10.27], [7.683, 10.143, 9.922], [0.289, 7.352, 5.187], [3.415, 0.221, 6.047], [10.1, 6.321, 11.31], [3.488, 8.823, 10.162], [9.588, 9.929, 8.051], [8.431, 4.998, 12.793], [4.611, 1.622, 12.529], [2.958, 3.533, 12.459], [7.849, 1.303, 7.801], [10.303, 8.498, 8.1], [2.657, 5.803, 8.36], [1.554, 6.021, 9.538], [7.112, 9.356, 7.419], [8.732, 4.411, 6.213], [4.313, 8.902, 7.597], [8.168, 8.371, 5.185], [0.909, 1.708, 9.297], [3.477, 9.613, 12.643], [0.106, 8.197, 9.651], [4.19, 2.051, 7.737], [7.878, 3.098, 5.721], [5.967, 0.737, 16.002], [9.837, 1.332, 17.909], [0.543, 6.022, 20.187], [1.968, 8.346, 17.697], [0.661, 4.233, 23.814], [0.635, 0.56, 20.116], [4.162, 4.233, 23.814], [0.662, 9.482, 23.814], [9.414, 1.824, 21.805], [10.074, 9.416, 16.451], [2.506, 9.667, 15.364], [7.662, 9.481, 23.813], [0.416, 9.933, 18.15], [4.466, 3.408, 17.02], [5.956, 9.852, 19.123], [4.164, 9.482, 23.814], [5.848, 6.858, 19.665], [5.913, 9.799, 21.994], [5.911, 1.826, 21.805], [9.414, 9.799, 21.993], [7.297, 8.411, 19.525], [8.043, 3.209, 19.4], [6.211, 7.581, 16.004], [2.412, 8.331, 23.385], [4.159, 7.042, 23.752], [4.228, 5.824, 20.209], [9.413, 3.082, 23.387], [4.199, 7.483, 15.582], [4.163, 5.667, 22.284], [7.665, 4.232, 23.815], [7.665, 7.04, 23.755], [4.164, 1.792, 23.761], [9.369, 7.073, 19.705], [2.412, 4.551, 21.996], [3.908, 1.531, 16.19], [3.323, 4.368, 15.604], [9.413, 4.546, 21.992], [5.913, 3.082, 23.388], [9.413, 8.331, 23.385], [5.94, 1.248, 18.04], [0.663, 7.04, 23.758], [4.164, 0.42, 22.289], [2.407, 7.077, 21.8], [1.766, 6.65, 15.376], [0.663, 1.791, 23.76], [2.129, 0.566, 17.948], [7.8, 4.826, 18.102], [9.926, 2.572, 16.239], [2.414, 1.829, 21.806], [4.368, 0.662, 20.153], [9.754, 2.158, 19.76], [2.413, 3.084, 23.389], [7.792, 8.412, 15.149], [9.238, 6.15, 17.997], [2.451, 1.73, 19.688], [5.914, 4.549, 21.996], [5.914, 7.075, 21.802], [6.058, 2.346, 19.673], [7.625, 5.796, 20.122], [5.9, 4.009, 18.318], [7.35, 0.701, 20.123], [7.664, 0.417, 22.287], [0.662, 5.669, 22.284], [8.327, 3.888, 16.421], [9.221, 2.548, 14.325], [7.663, 1.79, 23.756], [0.664, 0.419, 22.288], [3.813, 2.834, 18.825], [7.665, 5.666, 22.285], [9.416, 7.074, 21.802], [5.913, 8.332, 23.384], [2.414, 9.803, 21.997], [0.565, 4.153, 16.461], [8.846, 9.787, 15.277], [6.147, 5.959, 14.605], [0.023, 8.613, 19.46], [1.922, 5.194, 16.435], [6.439, 6.453, 17.626], [2.391, 0.716, 16.164], [5.906, 2.825, 15.679], [5.888, 9.398, 17.039], [4.586, 8.38, 19.355], [2.43, 6.964, 19.499], [9.533, 10.404, 13.767], [0.684, 1.734, 12.719], [2.605, 8.078, 16.098], [5.404, 4.201, 12.648], [7.309, 3.948, 14.418], [1.026, 1.548, 15.572], [5.454, 10.39, 14.274], [6.687, 6.226, 11.857], [0.935, 3.077, 19.588], [4.029, 5.709, 13.941], [8.548, 1.724, 12.031]]}, "structure_after_r2SCAN": {"cell_angstrom": [10.5, 10.5, 29.0], "elements": "Si O Si O O O O O O Si O O O O Si Si O Si O Si O O O O Si O Si Si O O Si O O Si Si Si O O O Si O Si O O O Si Si Si Si O O O O O O O O O O O Si Si O O Si O O Si O O O O Hf O O O O O O O O O O O Hf Hf Hf O Hf O O O O O Hf Hf O O Hf O Hf O O O Hf O O O O Hf Hf O O Hf O O O O Hf Hf O O Hf Hf O O Hf O O Hf O O O Hf Hf O O O Hf O Hf O Hf O O Ge O O Ge O Ge O O O Dy O O Ge O Dy O O Dy O Dy O", "tags": "1110101011001010111000011000011000001001101011011110011011100010000111001111212221121112122211122121222212112221222121112112111221111221122122221111111111111111111111", "positions_angstrom": [[4.739, -0.047, 12.722], [9.969, 1.213, 9.945], [3.266, 8.212, 11.651], [9.895, 1.526, 6.114], [2.576, 5.31, 17.708], [2.95, 8.216, 5.392], [4.295, 7.029, 12.156], [3.954, 6.67, 8.816], [9.659, 3.687, 10.751], [8.854, 2.299, 10.502], [7.539, 0.433, 5.345], [5.524, 9.154, 5.316], [1.764, 7.58, 11.677], [8.316, 4.594, 7.757], [6.757, 9.096, 10.77], [4.426, 3.384, 8.639], [7.831, 0.556, 15.734], [7.258, 4.295, 8.968], [1.695, 2.427, 10.505], [0.412, 2.685, 6.657], [1.203, 8.597, 7.303], [1.874, 0.763, 8.281], [1.94, 2.366, 6.24], [7.252, 5.418, 10.087], [9.725, 4.822, 11.908], [10.326, 4.081, 6.092], [7.068, 9.426, 5.787], [8.041, 10.284, 8.386], [0.317, 2.795, 8.286], [5.919, 8.19, 9.68], [1.383, 2.96, 12.03], [9.375, 7.399, 7.337], [2.1, 6.208, 6.886], [9.219, 7.242, 5.72], [4.06, 9.236, 6.046], [2.875, 1.327, 7.091], [0.6, 4.281, 12.627], [3.12, 4.274, 8.311], [8.546, 5.795, 5.394], [9.56, 1.315, 13.121], [5.734, 10.061, 11.538], [1.636, 7.568, 6.113], [7.497, 8.117, 11.76], [5.764, 4.244, 8.286], [7.554, 2.835, 9.715], [4.371, 3.002, 11.858], [8.265, 1.59, 6.222], [4.448, 8.178, 9.016], [0.758, 7.005, 10.53], [4.489, 3.05, 10.251], [7.684, 10.118, 9.919], [0.289, 7.352, 5.187], [3.415, 0.221, 6.047], [10.057, 6.261, 11.289], [3.459, 8.793, 10.139], [9.588, 9.929, 8.051], [8.376, 4.937, 12.791], [4.466, 1.529, 12.478], [2.897, 3.51, 12.435], [7.849, 1.303, 7.801], [10.303, 8.498, 8.1], [2.657, 5.803, 8.36], [1.533, 5.992, 9.521], [7.112, 9.356, 7.419], [8.732, 4.411, 6.213], [4.313, 8.902, 7.597], [8.168, 8.371, 5.185], [0.895, 1.693, 9.282], [3.404, 9.526, 12.598], [0.082, 8.169, 9.649], [4.19, 2.051, 7.737], [7.878, 3.098, 5.721], [5.834, 0.598, 15.916], [9.615, 1.084, 17.773], [0.28, 5.792, 20.05], [1.788, 8.138, 17.541], [0.392, 4.008, 23.675], [0.399, 0.317, 19.976], [3.894, 4.008, 23.675], [0.393, 9.257, 23.675], [9.145, 1.599, 21.666], [9.916, 9.214, 16.278], [2.336, 9.471, 15.214], [7.394, 9.256, 23.674], [0.223, 9.705, 17.998], [4.243, 3.224, 16.899], [5.707, 9.639, 18.994], [3.895, 9.256, 23.675], [5.582, 6.634, 19.519], [5.644, 9.574, 21.855], [5.642, 1.601, 21.666], [9.145, 9.573, 21.854], [7.041, 8.197, 19.402], [7.809, 2.989, 19.269], [6.054, 7.422, 15.885], [2.143, 8.106, 23.246], [3.89, 6.816, 23.613], [3.956, 5.615, 20.069], [9.145, 2.857, 23.248], [4.052, 7.306, 15.459], [3.894, 5.441, 22.145], [7.396, 4.007, 23.676], [7.396, 6.815, 23.616], [3.895, 1.567, 23.622], [9.125, 6.856, 19.572], [2.144, 4.326, 21.857], [3.726, 1.339, 16.065], [3.152, 4.194, 15.444], [9.145, 4.321, 21.853], [5.644, 2.856, 23.249], [9.145, 8.106, 23.246], [5.708, 1.068, 17.939], [0.394, 6.815, 23.619], [3.896, 0.194, 22.15], [2.138, 6.852, 21.662], [1.631, 6.467, 15.182], [0.395, 1.566, 23.621], [1.932, 0.349, 17.809], [7.553, 4.62, 17.987], [9.747, 2.374, 16.141], [2.146, 1.604, 21.667], [4.102, 0.447, 20.022], [9.49, 1.891, 19.62], [2.144, 2.858, 23.25], [7.62, 8.272, 15.006], [8.986, 5.944, 17.86], [2.201, 1.514, 19.548], [5.645, 4.324, 21.857], [5.645, 6.85, 21.663], [5.827, 2.147, 19.563], [7.369, 5.58, 19.986], [5.646, 3.823, 18.238], [7.11, 0.491, 19.998], [7.395, 0.191, 22.148], [0.394, 5.443, 22.146], [8.142, 3.67, 16.34], [9.076, 2.414, 14.234], [7.394, 1.565, 23.617], [0.396, 0.194, 22.149], [3.529, 2.631, 18.67], [7.396, 5.441, 22.146], [9.147, 6.849, 21.664], [5.644, 8.107, 23.245], [2.145, 9.578, 21.858], [0.377, 3.981, 16.291], [8.696, 9.628, 15.115], [6.04, 5.836, 14.467], [-0.183, 8.362, 19.285], [1.735, 5.011, 16.241], [6.21, 6.246, 17.477], [2.218, 0.508, 16.03], [5.736, 2.673, 15.59], [5.719, 9.226, 16.917], [4.343, 8.166, 19.204], [2.158, 6.733, 19.346], [9.422, 10.286, 13.643], [0.594, 1.682, 12.676], [2.439, 7.886, 15.946], [5.354, 4.074, 12.62], [7.172, 3.806, 14.333], [0.85, 1.362, 15.472], [5.376, 10.27, 14.182], [6.663, 6.208, 11.903], [0.649, 2.831, 19.434], [3.918, 5.553, 13.816], [8.466, 1.638, 11.943]]}, "notes_on_the_results": {"known_limit": "Where our DFT code holds a lanthanide's 4f shell in the core, it uses pslibrary's PAW files with an added f projector. That projector was set by agreement with VASP, so a repeat in VASP isn't wholly independent. "}, "run_times": ["melt and quench of 2 cells with the learned potential PET-MAD, 64 runs (166 atoms): 1,964 to 5,375 s each on 4 vCPUs (AMD EPYC, Intel Xeon).", "r²SCAN relaxation in our DFT code, 128 runs (166 atoms): 105 to 1,311 s each on 16 vCPUs (AMD EPYC, Intel Xeon).", "HSE06 single point in our DFT code, 4 runs (166 atoms): 472 to 553 s each on 16 vCPUs (AMD EPYC)."]}